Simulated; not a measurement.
{"formula": "LiPa5Se8", "space_group": "I-4", "property": "electric field gradients and quadrupole couplings", "method": {"name": "r²SCAN", "program": "dft", "known_error": "In our tests on 74 crystals, none a known magnet or with a U, 83 quadrupole couplings lay typically 10% from the measured ones, but small ones can be far off, and in four salts with nearly degenerate d orbitals Fe's Mössbauer splittings were mostly 1.6 to 3 times too large."}, "notes": ["The gradients are for atoms at rest. Vzz is the tensor's principal value of largest size. A coupling is the size of eQVzz/h, for the isotope's tabulated quadrupole moment Q (Stone, IAEA, INDC(NDS)-0833, 2021). A site's number counts its element's sites in the structure's order.", "Spin–orbit coupling is left out, which can move the gradients at and beside Pa. In our tests it moved some heavy elements' by next to nothing, and Bi's in Bi₂Se₃ by over half.", "The gradients are those of the magnetic state, whose order, uneven filling of the orbitals or slight distortion can give a site a gradient or an asymmetry that the structure's symmetry forbids. Where it makes a site's atoms differ, the largest is given. An NQR line leaves out the hyperfine field of that order, which would split it.", "The remaining notes are on the crystal's structure and ground state.", "Few compounds of Pa have been made, so a missing competing phase is likelier than usual.", "A partly filled 5f shell has several states in r²SCAN, and a calculation can end in one that is up to 0.1 eV per atom above the lowest, with another gap and another ranking of the magnetic orders.", "r²SCAN puts the filled 5f levels of protactinium too high and the empty ones too low, which can close a gap, and then makes its magnetic order unreliable.", "r²SCAN can give a metal moments that are too large, or that the real one lacks, and can choose the wrong order."], "caution": "Some of these results are doubtful; see the notes after them.", "values": {"sites": {"Li": {"Vzz_1e21_V_per_m2": 0.1, "asymmetry": 0.0, "Vzz_axis": "along c", "isotope": "7Li", "quadrupole_coupling_size_MHz": 0.094, "highest_NQR_line_MHz": 0.047}, "Pa1": {"Vzz_1e21_V_per_m2": null}, "Pa2": {"Vzz_1e21_V_per_m2": null}, "Se1": {"Vzz_1e21_V_per_m2": 3.56, "asymmetry": 0.82}, "Se2": {"Vzz_1e21_V_per_m2": 2.99, "asymmetry": 0.77}}}, "structure": {"cell": {"a": 8.611, "c": 8.981}, "sites": [["Li", "2a", 0, 0, 0], ["Pa", "2c", 0, 0.5, 0.25], ["Pa", "8g", 0.1157, 0.2586, 0.6333], ["Se", "8g", 0.0745, 0.3115, 0.9602], ["Se", "8g", 0.0752, 0.18, 0.3137]], "relaxed_in": "r²SCAN", "starting_structure": "a calculated one from the Alexandria database"}, "ground_state": {"method": "r²SCAN", "program": "dft", "energy_above_hull_meV_per_atom": 64, "magnetic_order": "ferromagnetic"}, "notes_on_the_results": {"notes": ["In 10²¹ V/m², Vzz comes out as +19.3 (asymmetry 0.00) at Pa1 and +15.9 (asymmetry 0.17) at Pa2. That isn't given as a value, since the f shell may be partly filled, and this calculation can't be relied on for which of its orbitals are filled.", "At Se1 and Se2, a coarser mesh of k-points may change the gradient by up to a quarter, or by 0.04 × 10²¹ V/m² where it is small.", "Where the asymmetry is near 1, Vzz's sign and axis say little.", "The remaining notes are on the crystal's structure and ground state.", "The ground state's moments on protactinium are the spins alone, without the orbital moments that spin–orbit coupling brings. The real moments on protactinium, and their order, may be quite different, or they may vanish.", "Spin–orbit coupling takes the ground state's density of states at the Fermi level from 0.50 to 0.95 per eV per atom. So large a change may come from a sharp peak, and is then unreliable."]}, "run_times": {"this_property": ["r²SCAN single point with electric field gradients (14 atoms, 576 k-points, spin-polarised): 12 min on 32 vCPUs (Intel Xeon).", "r²SCAN single point with electric field gradients (14 atoms, 256 k-points, spin-polarised): 12 min on 16 vCPUs (Intel Xeon).", "Together these used 9.5 vCPU-hours."]}}